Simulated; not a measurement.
{"formula": "Sr2SmCu2TaO8", "space_group": "P4/mmm", "property": "electronic permittivity and Born charges", "method": {"name": "HSE06 perturbation theory, with the ions held, on the structure from r²SCAN, in its magnetic order", "program": "our DFT code", "known_error": "In our tests of HSE06 on 15 magnetic insulators, beside four in which it gave no value or didn't finish, the electronic permittivity was typically 6% from the measured one, and no crystal's mean error was much over 10%, except in two compounds of Eu, whose values were 20 and 51% too high, but no tested crystal had 4f in the core."}, "notes": ["The indices and the reflectance, at normal incidence, hold well below the gap and above the vibrations, and the polarisability is by Clausius and Mossotti's relation. A single permittivity is a mean over directions, and the single index and the reflectance follow from the mean electronic permittivity. The principal indices are listed lowest first, and the birefringence is their spread.", "Tensors have x along a and y in the plane of a and b, and a Born tensor is that of the atom at its site's listed position, with a row for each direction of the field. An element's sites are numbered in the structure's order.", "The structure's stability wasn't tested in HSE06.", "The values leave out spin–orbit coupling.", "The remaining notes are on the crystal's structure and ground state.", "A real form can lie above another if it is made at high pressure or temperature. DFT can also misrank two forms, as r²SCAN puts rutile above anatase, and hcp Co above bcc.", "Sm is calculated as trivalent, with its 4f electrons held in the core, so their moment and levels are left out. Its PAW file is pslibrary's, regenerated with an added f projector that was set by agreement with VASP.", "Sm's empty 4f level may really lie below the conduction band, and narrow the gap.", "The ground state's values with spin–orbit coupling are our DFT code's without it, plus the changes that VASP finds in r²SCAN, since our DFT code can't add it with our PAW files that hold 4f electrons in the core.", "r²SCAN can choose the wrong magnetic order, or give one to a crystal that really has none."], "caution": "Some of these results are doubtful; see the notes after them.", "structure": {"cell": {"a": 3.905, "c": 11.61}, "sites": [["Sr", "2g", 0, 0, 0.2998], ["Sm", "1a", 0, 0, 0], ["Cu", "2h", 0.5, 0.5, 0.141], ["Ta", "1d", 0.5, 0.5, 0.5], ["O", "2e", 0, 0.5, 0.5], ["O", "2h", 0.5, 0.5, 0.331], ["O", "4i", 0, 0.5, 0.1291]], "relaxed_in": "r²SCAN", "starting_structure": "a calculated one from the Materials Project"}, "values": {"electronic_permittivity": 4.59, "refractive_index": 2.14, "principal_refractive_indices": [2.032, 2.194, 2.194], "birefringence": 0.162, "reflectance_below_the_gap": 0.132, "electronic_polarisability_Å3_per_formula_unit": 23.0, "electronic_permittivity_tensor": [[4.82, 0, 0], [0, 4.82, 0], [0, 0, 4.13]], "born_charges_e": [{"site": "Sr", "mean": 2.63, "tensor": [[2.57, 0, 0], [0, 2.57, 0], [0, 0, 2.75]]}, {"site": "Sm", "mean": 3.94, "tensor": [[3.95, 0, 0], [0, 3.95, 0], [0, 0, 3.92]]}, {"site": "Cu", "mean": 2.07, "tensor": [[2.4, 0, 0], [0, 2.4, 0], [0, 0, 1.4]]}, {"site": "Ta", "mean": 7.34, "tensor": [[7.73, 0, 0], [0, 7.73, 0], [0, 0, 6.57]]}, {"site": "O1", "mean": -3.0, "tensor": [[-5.86, 0, 0], [0, -1.67, 0], [0, 0, -1.48]]}, {"site": "O2", "mean": -2.66, "tensor": [[-1.95, 0, 0], [0, -1.95, 0], [0, 0, -4.08]]}, {"site": "O3", "mean": -2.34, "tensor": [[-2.86, 0, 0], [0, -2.24, 0], [0, 0, -1.91]]}]}, "ground_state": {"method": "r²SCAN", "program": "our DFT code", "energy_above_hull_meV_per_atom": 20, "magnetic_order_without_4f_moments": "antiferromagnetic"}, "notes_on_the_results": {"notes": ["Where the gap without exact exchange is narrow or closed, as it is here, HSE06's electronic permittivity can be far off.", "The remaining notes are on the crystal's structure and ground state.", "The crystal lies 20 meV per atom above another structure of this formula, one from the Materials Project in space group I4/mcm.", "Without a U, the gap in r²SCAN of a compound with moments on an open d shell can be several times too narrow."]}, "run_times": {"this_property": ["Our DFT code, HSE06 single point (28 atoms, 32 k-points, spin-polarised): 9.0 min on 16 vCPUs (AMD EPYC).", "Our DFT code, HSE06 DFPT permittivity and Born charges with their ground state (28 atoms, 32 k-points, spin-polarised): 20 min on 32 vCPUs (AMD EPYC).", "Together these used 13 vCPU-hours."]}}